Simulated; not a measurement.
{"formula": "PbFe3(P2O7)2", "space_group": "P2_1/c", "property": "electronic permittivity and Born charges", "method": {"name": "HSE06 perturbation theory, with the ions held, on the structure from r²SCAN+U (U = 2.5 eV on Fe), in its magnetic order", "program": "dft", "known_error": "In our tests of HSE06 on 15 magnetic insulators, beside four in which it gave no value or didn't finish, the electronic permittivity was typically 6% from the measured one, and no crystal's mean error was much over 10%, except in two compounds of Eu, whose values were 20 and 51% too high."}, "notes": ["The indices and the reflectance, at normal incidence, hold well below the gap and above the vibrations, and the polarisability is by Clausius and Mossotti's relation. A single permittivity is a mean over directions, and the single index and the reflectance follow from the mean electronic permittivity. The principal indices are listed lowest first, and the birefringence is their spread.", "Tensors have x along a and y in the plane of a and b, and a Born tensor is that of the atom at its site's listed position, with a row for each direction of the field. An element's sites are numbered in the structure's order.", "The structure's stability wasn't tested in HSE06.", "The values leave out spin–orbit coupling.", "The remaining notes are on the crystal's structure and ground state.", "In our tests on oxides, the gap in r²SCAN with a U missed measured ones by 0.5 eV on average, and was about as often too wide as too narrow.", "With spin–orbit coupling a gap in r²SCAN+U is usually too narrow, so it needn't be nearer the real one than the gap without.", "r²SCAN+U can choose the wrong magnetic order, or give one to a crystal that really has none."], "caution": "The crystal's structure or ground state is in some doubt; see the notes after the results.", "values": {"electronic_permittivity": 3.12, "refractive_index": 1.77, "principal_refractive_indices": [1.755, 1.758, 1.786], "birefringence": 0.031, "reflectance_below_the_gap": 0.077, "electronic_polarisability_Å3_per_formula_unit": 26.0, "electronic_permittivity_tensor": [[3.12, 0, -0.05], [0, 3.08, 0], [-0.05, 0, 3.16]], "born_charges_e": [{"site": "Pb", "mean": 3.34, "tensor": [[3.55, 0.09, -0.23], [-0.12, 3.19, -0.18], [-0.05, -0.06, 3.3]]}, {"site": "Fe1", "mean": 2.37, "tensor": [[2.59, 0.09, -0.17], [0.31, 2.22, -0.16], [-0.22, 0.11, 2.29]]}, {"site": "Fe2", "mean": 2.48, "tensor": [[2.56, 0.15, 0.25], [0.1, 2.38, 0.11], [0.18, 0.28, 2.51]]}, {"site": "P1", "mean": 3.67, "tensor": [[3.57, -0.35, -0.31], [0.36, 3.48, -0.25], [-0.2, 0.02, 3.95]]}, {"site": "P2", "mean": 3.79, "tensor": [[3.42, -0.26, 0.06], [0.37, 3.92, -0.14], [-0.26, -0.21, 4.02]]}, {"site": "O1", "mean": -1.8, "tensor": [[-2.24, 0.46, -0.17], [0.44, -1.19, 0.18], [-0.13, 0.24, -1.98]]}, {"site": "O2", "mean": -1.78, "tensor": [[-1.45, 0, 0.37], [-0.25, -2.03, 0.73], [0.48, 0.6, -1.85]]}, {"site": "O3", "mean": -1.89, "tensor": [[-2.32, -1.09, 0.05], [-1.06, -2.23, 0.05], [0.07, 0.17, -1.12]]}, {"site": "O4", "mean": -1.9, "tensor": [[-1.77, -0.06, 0.01], [-0.26, -1.43, -0.18], [-0.24, -0.26, -2.5]]}, {"site": "O5", "mean": -1.89, "tensor": [[-1.82, -0.14, -0.11], [-0.09, -2.26, -0.89], [-0.05, -0.76, -1.59]]}, {"site": "O6", "mean": -1.73, "tensor": [[-1.86, 0.35, 0.42], [0.13, -1.79, -0.46], [0.43, -0.4, -1.56]]}, {"site": "O7", "mean": -1.79, "tensor": [[-1.16, -0.16, -0.36], [-0.25, -1.55, -0.12], [-0.15, 0.05, -2.67]]}]}, "structure": {"cell": {"a": 7.586, "b": 7.781, "c": 9.628, "beta": 112.21}, "sites": [["Pb", "2a", 0, 0, 0], ["Fe", "2b", 0.5, 0, 0], ["Fe", "4e", 0.3113, 0.1232, 0.4714], ["P", "4e", 0.1037, 0.0535, 0.7024], ["P", "4e", 0.3885, 0.7043, 0.1939], ["O", "4e", 0.0966, 0.5119, 0.8071], ["O", "4e", 0.1193, 0.1756, 0.5858], ["O", "4e", 0.185, 0.631, 0.1802], ["O", "4e", 0.2261, 0.1126, 0.8632], ["O", "4e", 0.3448, 0.6251, 0.611], ["O", "4e", 0.4714, 0.5777, 0.1146], ["O", "4e", 0.5009, 0.7157, 0.3622]], "relaxed_in": "r²SCAN+U (U = 2.5 eV on Fe)", "starting_structure": "a calculated one from the Materials Project"}, "ground_state": {"method": "r²SCAN+U", "program": "dft", "energy_above_hull_meV_per_atom": 0, "magnetic_order": "antiferromagnetic"}, "notes_on_the_results": {"notes": ["The remaining notes are on the crystal's structure and ground state.", "The ground state's band edges weren't searched for again with spin–orbit coupling, so its gap with that may be too wide."]}, "run_times": {"this_property": ["HSE06 single point (44 atoms, 6 k-points, spin-polarised): 13 min on 16 vCPUs (Intel Xeon).", "HSE06 DFPT permittivity and Born charges with their ground state (44 atoms, 6 k-points, further k-points of its own for the field's response, spin-polarised): 43 min on 32 vCPUs (Intel Xeon).", "Together these used 27 vCPU-hours."]}}